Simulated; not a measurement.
{"formula": "SnGe3", "space_group": "P-4m2", "property": "phonon-limited electrical resistivity", "method": {"name": "An attempt at harmonic phonons and their coupling to the electrons by linear response in PBEsol, with spin–orbit coupling, and then at the Boltzmann equation, whose result our own script scales to the converged plasma energy", "program": "dft"}, "notes": ["The resistivity is the ordered model's. Scattering by disorder is left out, and can far outweigh the phonons', so the disordered alloy's may be many times higher.", "The second relaxation has no spin–orbit coupling.", "It's in PBEsol since the DFT code's linear response in r²SCAN doesn't take spin–orbit coupling.", "The remaining notes are on the crystal's structure and ground state.", "r²SCAN puts grey tin, the reference for Sn, about 0.1 eV per atom too far below white tin, the metal (against the real difference in Mehl et al., arXiv:2010.07168). So a metal's formation energy can be about 0.1 eV too high for each Sn atom, as our fit to measured intermetallics also finds, with a wide scatter. That changes its energy above the hull only where elemental Sn is a competing phase."], "caution": "Some of these results are doubtful; see the notes after them.", "structure": {"cell": {"a": 4.17, "c": 5.929}, "sites": [["Sn", "1a", 0, 0, 0], ["Ge", "1c", 0.5, 0.5, 0.5], ["Ge", "2g", 0, 0.5, 0.2675]], "relaxed_in": "r²SCAN", "starting_structure": "an ordered model of a disordered alloy, made by putting other elements into a structure from the Materials Project or the Crystallography Open Database and relaxing it with the learned potential PET-OMat"}, "values": {"resistivity_300K_microohm_cm": null}, "ground_state": {"method": "r²SCAN", "program": "dft", "energy_above_hull_meV_per_atom": 48, "magnetic_order": "none"}, "notes_on_the_results": {"notes": ["No value is given. It is a semimetal or a poor metal, with a plasma energy of 1.3 eV in PBEsol, whose few carriers depend too much on the functional and the mesh.", "The run's numbers follow all the same. They may be far off.", "The DFT code relaxed the crystal again in PBEsol, where its volume is 0.4% smaller. Linear response gave its harmonic phonons and their coupling to the electrons, with spin–orbit coupling, on a mesh that stands for a supercell 12 Å wide. The electrons' smearing of 0.4 eV, with which the phonons were calculated, can hide a weak charge-density wave.", "By the Boltzmann equation, phonons give a perfect crystal 27.1 μΩ cm at 300 K, as the inverse of its mean conductivity. It is 25.7 in the plane of a and b, and 30.5 along c.", "Carriers, in PBEsol: a plasma energy of 1.27 eV, 0.05 states per eV per atom at the Fermi level, and a root mean square speed of 0.56 × 10⁶ m/s. The plasma energy is a root mean square over directions. It is 1.31 in the plane of a and b, and 1.20 along c.", "Scattering: λ = 0.05, and λ_tr = 0.04 with each collision counted by how much it turns the current. Half of λ_tr comes from phonons under 17.8 meV. The lifetime, by Drude's formula, is 111 fs.", "In μΩ cm, the resistivity is 1207 λ_tr over the square of the plasma energy in eV, times 0.95 for how fully 300 K excites the phonons, and times 0.91 for the rest: the current favours the states that scatter least, and the bands change within kT of the Fermi level. With only the temperature and the phonons' excitation changed, as in Ziman's formula, it rises by 0.366% per K at 300 K, and falls to 4.4 μΩ cm at 77 K, where that formula errs high. Half of the resistivity at 77 K comes from phonons under 6.8 meV.", "The mean free path, weighted by the current, is 82.3 nm. A square wire 8 nm wide along c, the best of three directions at right angles, would have 167 μΩ cm, if its walls scatter every electron diffusely. Wires in other directions may differ: in our two tests on cubic metals, they gave up to 7% more in NiAl, and about twice as much in ReO₃.", "By Drude's formula, the resistivity is scaled from the plasma energy on the Fermi surface's mesh to the converged one. The mean free path isn't scaled, and its change with the mesh isn't given. With an eighth of the points on the mesh for the Fermi surface, the resistivity comes out within 1%, and the wire's differs by 23%. The density of states on the mesh for the Fermi surface is 4% above the converged one, so λ is probably about as much too high. The phonons' own mesh wasn't refined. The phonons were calculated directly at only some of the wavevectors that would double the primitive cell, so an instability there could be missed. They are only interpolated at q = (0.5, 0, 0), q = (0.5, 0, 0.5), q = (0.5, 0.5, 0) and q = (0.5, 0.5, 0.5) in the reciprocal axes of the cell that is given.", "The remaining notes are on the crystal's structure and ground state.", "The ground state's bands, in r²SCAN, touch or overlap only slightly, and that functional can close a real gap."], "on_the_method": {"known_error": "In our tests on 16 heavy metals it gave 0.6 to 1.3 times the measured resistivities, and typically 0.85 times. Those runs had passed the checks that this one failed."}}, "run_times": {"this_property": ["PBEsol single point (4 atoms, 96 k-points): 5 s on 4 vCPUs (AMD EPYC).", "PBEsol relaxation, 2 runs (4 atoms, 5 steps): 10 s (392 k-points) and 29 s (1,936 k-points) on 4 vCPUs (AMD EPYC).", "PBEsol+SOC DFPT electron–phonon coupling with its ground state, Boltzmann resistivity and Eliashberg equations (4 atoms, 486 k-points, 18-point q-mesh, 9,216-point fine k- and q-mesh): 28 min on 60 vCPUs (Intel Xeon).", "Together these used 28 vCPU-hours."]}}